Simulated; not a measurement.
{"formula": "CuInTeO6", "space_group": "P4_2nm", "property": "Bader charges", "method": {"name": "r²SCAN, with Bader's analysis of the density", "program": "our DFT code", "known_error": "In our tests on over 100 crystals, our DFT code's and VASP's mean charges of an element differed by 0.01 e in the median, and by about 0.3 e at most, in perchlorates, where our DFT code's match a calculation with all the electrons."}, "notes": ["A Bader charge is not an oxidation state: in a salt it's usually smaller, and in an alloy it also counts how the atoms share the space.", "Our own script averages the atoms' charges, and gives any maximum of the density on a bond between two like atoms of a non-metal or metalloid to those atoms.", "The values leave out spin–orbit coupling.", "The remaining notes are on the crystal's structure and ground state.", "r²SCAN can choose the wrong magnetic order, or give one to a crystal that really has none."], "caution": "The crystal's structure or ground state is in some doubt; see the notes after the results.", "structure": {"cell": {"a": 4.68, "c": 9.326}, "sites": [["Cu", "2a", 0, 0, 0], ["In", "2a", 0, 0, 0.3312], ["Te", "2a", 0, 0, 0.6653], ["O", "4c", 0.1809, 0.1809, 0.8282], ["O", "4c", 0.1983, 0.1983, 0.5132], ["O", "4c", 0.2072, 0.2072, 0.1583]], "relaxed_in": "r²SCAN", "starting_structure": "a calculated one from the Alexandria database"}, "values": {"mean_charges_e": {"Cu": 1.53, "In": 2.06, "Te": 3.43, "O": -1.17}, "mean_basin_volumes_Å3": {"Cu": 7.9, "In": 11.1, "Te": 8.7, "O": 12.4}}, "ground_state": {"method": "r²SCAN", "program": "our DFT code", "energy_above_hull_meV_per_atom": 61, "magnetic_order": "antiferromagnetic"}, "notes_on_the_results": {"notes": ["The remaining notes are on the crystal's structure and ground state.", "Without a U, the gap in r²SCAN of a compound with moments on an open d shell can be several times too narrow."]}, "run_times": {"this_property": ["Our DFT code, r²SCAN single point with Bader charges (36 atoms, 90 k-points, spin-polarised): 1.7 min on 16 vCPUs (AMD EPYC)."]}}